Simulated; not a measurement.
{"formula": "CsCdBr3", "space_group": "P6_3/mmc", "property": "point defect", "of": {"defect": "Se on Br's site"}, "method": {"name": "HSE06 supercell at one k-point, with the atoms held where r²SCAN+rVV10 left them after a search in PBEsol, and corrected for its size", "program": "VASP 6.6.1, with our DFT code for the band gap and the permittivities, and pydefect 0.10.1 for the correction"}, "notes": ["Charges from +3 to −1 were calculated, in a supercell of 50 atoms whose images lie 10.1 Å apart. There, at one mean-value k-point, away from Γ, VASP relaxed 19 defect structures with PBEsol, and then, with r²SCAN+rVV10, the best at each charge that the defect held. A relaxation stops, often at its first step in the second functional, once it is predicted to gain under 4 meV more in the first or 8 meV in the second, and that gain is counted. One that runs out of steps may have up to 50 meV left. The size correction (after Kumagai and Oba) uses a static permittivity of 6.8 to 10.9 by axis.", "Only the nearest neighbours are listed, so longer bonds may be left out.", "The remaining notes are on the crystal's structure and ground state.", "The gap of a halide in r²SCAN+rVV10 is typically 25 to 35% too narrow, by our tests."], "caution": "Some of these results are doubtful; see the notes after them.", "values": {"host_band_gap_eV": 4.12, "stable_charges": [3, 1, 0, -1], "transition_levels": [{"charges": "+3/+1", "above_valence_band_eV": 0.48, "below_conduction_band_eV": 3.64}, {"charges": "+1/0", "above_valence_band_eV": 1.61, "below_conduction_band_eV": 2.51}, {"charges": "0/-1", "above_valence_band_eV": 1.72, "below_conduction_band_eV": 2.4}]}, "structure": {"cell": {"a": 7.637, "c": 6.656}, "sites": [["Cs", "2c", "1/3", "2/3", 0.25], ["Cd", "2a", 0, 0, 0], ["Br", "6h", 0.8321, 0.6642, 0.25]], "relaxed_in": "r²SCAN+rVV10", "starting_structure": "a measured one from the Crystallography Open Database"}, "ground_state": {"method": "r²SCAN+rVV10", "program": "our DFT code", "energy_above_hull_meV_per_atom": 0, "magnetic_order": "none"}, "notes_on_the_results": {"notes": ["VASP then ran HSE06 on five of the defect's structures and on the perfect cell, with the atoms held. Those are the states that were stable in r²SCAN or might become so, and the hybrid hasn't tested any other charge. The valence-band top is the perfect cell's highest level, moved by r²SCAN's step from its k-point to the true top, and the gap of 4.1 eV is HSE06's by our DFT code.", "As the Fermi level rises through the gap, the defect's charge goes from +3 to +1, then 0, then −1. (+3/+1) lies 0.48 eV above the valence-band top and 3.64 eV below the conduction-band bottom. It takes more than one electron at once (negative U), and there the charge +2 lies 0.32 eV higher. (+1/0) lies 1.61 eV above the valence-band top and 2.51 eV below the conduction-band bottom. (0/−1) lies 1.72 eV above the valence-band top and 2.40 eV below the conduction-band bottom.", "Counting from the valence-band top, the study from r²SCAN+rVV10's energies, in the same gap, has (+3/+1) at 0.37 eV; (+1/0) at 1.32 eV; (0/−1) at 1.70 eV.", "At a charge of −1, it has 2 Cd at 2.59 Å and 2 Cs at 3.70 Å, where Br had 2 Cd at 2.78 Å and 2 Cs at 3.82 Å. At a charge of 0, with one unpaired electron and 85% of the atoms' spin on one Se, it has 2 Cd at 2.73 Å and 2 Cs at 3.89 to 4.01 Å, where Br had 2 Cd at 2.78 Å and 2 Cs at 3.82 Å. At a charge of +1, it has 1 Br at 2.36 Å, 2 Cd at 2.74 to 2.77 Å and 1 Cs at 3.67 Å, where Br had 2 Cd at 2.78 Å and 2 Cs at 3.82 Å (of which 1 Cs is now 4.47 Å away), and lies 0.4 Å off the site, and one Br atom has moved 1.8 Å towards the defect's site. At a charge of +3, it has 2 Br at 2.40 to 2.43 Å, where Br had 2 Cd at 2.78 Å and 2 Cs at 3.82 Å (of which 2 Cs are now 4.50 Å away and 2 Cd are now 3.35 to 4.26 Å away), and lies 1.3 Å off the site, and 2 Br atoms have moved 1.1 to 1.2 Å towards the defect's site.", "The charge 0 is stable by only 0.05 eV, which is within this method's error, so it may not be stable at all. In the study in r²SCAN, the last hole at a charge of +3 is bound hardly more deeply, if at all, than one that traps itself in the perfect crystal, which gains 0.40 eV with its self-interaction avoided. So it may belong or pass to the host, and that charge may not be stable. HSE06 often makes so wide a gap too narrow, by a few tenths of an eV or, in the widest, by over 2 eV, so levels may lie further from one edge or both than is given, and one just inside the true gap may be missed.", "The remaining notes are on the crystal's structure and ground state.", "The crystal's relaxation began in space group P6_3mc with 10 atoms in the primitive cell, and ended within 0.03 Å of the higher symmetry of space group P6_3/mmc."], "on_the_method": {"known_error": "Only two deep acceptors' levels were checked, which were 0.06 and 0.13 eV deeper than measured."}}, "run_times": {"this_property": ["Our DFT code, r²SCAN single point, 2 runs (10 atoms): 8 s (36 k-points) and 14 s (150 k-points) on 4 vCPUs (AMD EPYC).", "Our DFT code, r²SCAN single point with band energies, 2 runs (10 atoms, 36 k-points): 10 s (bands at 8 k-points) and 17 s (bands at 40 k-points) on 4 vCPUs (AMD EPYC).", "Our DFT code, HSE06 single point with band energies (10 atoms, 3×3×3 k-mesh, bands at 1 k-point): 64 s on 16 vCPUs (Intel Xeon).", "Our DFT code, r²SCAN single point with band energies (10 atoms, 80 k-points, bands at 4 k-points): 14 s on 4 vCPUs (Intel Xeon 6975P-C).", "Our DFT code, r²SCAN DFPT Γ-point phonons, permittivity and Born charges with their ground state (10 atoms, 36 k-points, further k-points of its own for the field's response): 2.8 min on 4 vCPUs (Intel Xeon Platinum 8175M).", "pydefect, finite-size charge corrections, 24 runs: 2 to 3 s each on 4 vCPUs (AMD EPYC), summing to 55 s.", "Its runs, timed or not, include those on the perfect crystal, and the semilocal search for the defect's structures."]}}